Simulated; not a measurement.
{"what": "The passage of one Pd atom through monolayer 1H-MoTe₂ with no defect.", "series": ["Metals through monolayer 1H-MoTe₂ with no defect (the metal changes)", "Pd through openings in monolayer 1H-MoTe₂ (the opening changes)", "Pd through sheets with no defect (the sheet changes)"], "method": "Plane-wave PAW DFT in our DFT code, with a smooth cutoff about 450 eV, Gaussian smearing of 0.01 eV, a dipole correction and a search for lower electronic states at each minimum and top. Structures, and every value that names no other method, are from r²SCAN+rVV10 on Γ alone, at its own lattice constant. The values of HSE06+rVV10, rev-vdW-DF2, RPBE are single points at those structures, and not their own minima or saddles. HSE06's rVV10 has our DFT code's own fitted damping. RPBE has no dispersion. Each value under energies includes the change that r²SCAN+rVV10 gave on a Γ-centred 3×3 k-mesh. The periodic cell is neutral, with one guest, and the sheet free-standing, with no substrate, metal film or field. Energies are static, with no zero-point or thermal terms, and with collinear spin and no spin–orbit coupling.", "search": "The learned potential PET-MAD-S 1.6 proposed the structures: it dropped the atom on up to ten spots of each face (or of one, where they're alike) and put it at 16 random places in the sheet, all within 2.6 Å of the cell's middle, and relaxed 9 ways through, of which 2 had their minima relaxed in DFT. The minima and tops given here were then relaxed in r²SCAN+rVV10, with every atom free and the cell fixed, the tops by a climbing elastic band. The atom was also dropped on any of the usual sites that those lacked in r²SCAN+rVV10 itself. The path is the lowest over all those hops, which may be joined through copies by symmetry. Hops that looked far lower than the highest weren't climbed. No path was tried on which the atom stays behind in place of one of the sheet's, so a lower route may exist.", "lab_check": "The barriers are unchecked, as we found no measured one for a metal's passage through a known opening. Against related measurements, mostly on supported sheets or bulk crystals, r²SCAN+rVV10 missed two of our marks. Taking a top under the free atom's energy plus 0.3 eV as passable, it gave 4 of 5 reported outcomes (3 of them inferred with DFT's help), but not the only one that was blocked, Au at bilayer silica. For K on graphene it gave a binding 46% (0.46 eV) stronger, and a height just over 7% lower, than those on graphite, against marks of 25% and 7%. It met our marks on 6 bond lengths in graphene's holes (1.2% off on average; 4 are EXAFS fits of N-doped carbon powders) and on adatoms' sites and magnetism (5 of 6 right, but not Co's site).", "known_errors": "The search can miss a lower path or minimum. A second one, with other random starts and twice the effort, moved 5 of 58 random cases' barriers by over 0.1 eV: one down by 0.4 eV (53%), and four up by 8 to 14%. Another learned potential led DFT to a barrier over 0.1 eV lower in 2 of 27 (by 4 to 5%), and to such a deeper minimum in 1 of 28 (by 7% of its binding). Cells about twice as large moved 10 barriers by 0.05 eV on average (1.5% of their mean, but 45% of the smallest), and their binding energies by up to 7%, though the cases that depend most on the k-mesh weren't among them. In 4 cases VASP, on the same structures, differed by up to 0.02 eV in the barrier (at most 8%) and up to 0.13 eV in the binding energy (29% of that one).", "definitions": "A minimum counts if the guest has pulled none of the sheet's atoms from its place, or else only where no other was found. A landing is the lowest such one that an atom dropped from that side relaxed into, which can lie within the sheet, or at which the proposed paths stopped at over 2.3 Å from the middle on that side, if the way from there has the same top. A barrier is the path's top over that landing, so it leaves out the energy to get away again afterwards. The binding energy is the free atom's and the empty sheet's, less that of the deepest minimum that counts, which needn't lie on the path. A height is over the sheet's middle plane, as that lies about the atom. The solid metal is fcc Pd.", "empty_sheet": {"cell": "Mo21Te42", "unstrained_lattice_constant_A": 3.54, "faces_are_alike": true, "widest_straight_channel_radius_to_the_nuclei_A": 2.04, "cell_moment_muB": {"r²SCAN+rVV10": 0.0, "HSE06+rVV10": 0.0, "rev-vdW-DF2": 0.0, "RPBE": 0.0}, "highest_filled_and_lowest_empty_level_from_the_upper_vacuum_eV": {"r²SCAN+rVV10": [-5.07, -3.9], "HSE06+rVV10": [-5.31, -3.77]}}, "free_atom_moment_muB": {"r²SCAN+rVV10": 0.0, "HSE06+rVV10": 0.0, "rev-vdW-DF2": 0.0, "RPBE": 0.0}, "energies": {"barrier_from_above_eV": {"r²SCAN+rVV10": 1.03, "HSE06+rVV10": 1.05, "rev-vdW-DF2": 0.99, "RPBE": 1.25}, "binding_energy_eV": {"r²SCAN+rVV10": 2.87, "HSE06+rVV10": 2.51, "rev-vdW-DF2": 2.53, "RPBE": 1.76}, "top_over_the_free_atom_eV": {"r²SCAN+rVV10": -1.84, "HSE06+rVV10": -1.46, "rev-vdW-DF2": -1.54, "RPBE": -0.51}, "deepest_minimum_over_the_solid_metal_eV": {"r²SCAN+rVV10": 1.57}, "top_over_the_solid_metal_eV": {"r²SCAN+rVV10": 2.6}}, "agreement": {"barrier_from_above": "The 4 functionals span 0.26 eV (25% of r²SCAN+rVV10's value), and agree on the sign.", "binding_energy": "The 4 functionals span 1.11 eV (39% of r²SCAN+rVV10's value), and agree on the sign.", "top_over_the_free_atom": "The 4 functionals span 1.33 eV (72% of r²SCAN+rVV10's value), and agree on the sign."}, "rates": {"about": "log₁₀ of the passages a second of an atom at the upper landing, by Arrhenius's law with an assumed, and not calculated, attempt frequency of 10¹³ per second. It leaves out getting away on the far side, and the atom's leaving by easier ways.", "at_100_C": {"r²SCAN+rVV10": -0.9, "HSE06+rVV10": -1.2, "rev-vdW-DF2": -0.4, "RPBE": -3.9, "spread_in_decades": 3.5}, "at_400_C": {"r²SCAN+rVV10": 5.3, "HSE06+rVV10": 5.1, "rev-vdW-DF2": 5.6, "RPBE": 3.6, "spread_in_decades": 1.9}}, "landing_from_above": {"height_A": 3.0, "nearest_neighbours_A": {"Te": [2.54, 2.54, 2.54], "Mo": [2.96]}, "guest_hirshfeld_moment_muB": 0.0, "guest_bader_charge_e": -0.18, "largest_move_of_a_sheet_atom_A": 0.19, "cell_moment_muB": {"r²SCAN+rVV10": 0.0, "HSE06+rVV10": 0.0, "rev-vdW-DF2": 0.0, "RPBE": 0.0}, "highest_filled_and_lowest_empty_level_from_the_upper_vacuum_eV": {"r²SCAN+rVV10": [-4.99, -3.83], "HSE06+rVV10": [-5.25, -3.72]}}, "top_of_the_path": {"height_A": 1.61, "nearest_neighbours_A": {"Te": [2.45, 2.45, 2.45], "Mo": [2.73, 2.73, 2.73]}, "guest_hirshfeld_moment_muB": 0.0, "guest_bader_charge_e": -0.56, "largest_move_of_a_sheet_atom_A": 0.45, "cell_moment_muB": {"r²SCAN+rVV10": 0.0, "HSE06+rVV10": 0.0, "rev-vdW-DF2": 0.0, "RPBE": 0.0}, "highest_filled_and_lowest_empty_level_from_the_upper_vacuum_eV": {"r²SCAN+rVV10": [-4.8, -3.94], "HSE06+rVV10": [-5.13, -3.96]}, "energy_of_bending_the_sheet_alone_eV": 1.9}, "path": {"about": "From above to below, in r²SCAN+rVV10, without the finer mesh. Energies count from the landing from above, and the images' include the smearing's entropy.", "steps": [{"minimum_eV": 0.0, "height_A": 3.0, "nearest_neighbours_A": {"Te": [2.54, 2.54, 2.54], "Mo": [2.96]}}, {"hop": "climbed", "top_eV": 0.98, "images_height_A": [3.0, 3.41, 3.6, 3.48, 3.0, 2.31, 1.61, 1.03, 0.7], "images_eV": [0.0, 0.38, 0.5, 0.37, 0.58, 0.85, 0.98, 0.65, 0.47], "images_cell_moment_muB": [0, 0, 0, 0, 0, 0, 0, 0, 0], "its_dips_relaxed": [{"minimum_eV": 0.36, "height_A": 3.46, "nearest_neighbours_A": {"Te": [2.63, 2.63, 2.63]}}]}, {"minimum_eV": 0.47, "height_A": 0.7, "nearest_neighbours_A": {"Mo": [2.47, 2.47, 2.47], "Te": [2.57, 2.57, 2.57]}}, {"hop": "climbed", "top_eV": 0.95, "images_height_A": [0.7, 0.49, -0.0, -0.48, -0.7], "images_eV": [0.47, 0.6, 0.95, 0.61, 0.47], "images_cell_moment_muB": [0, 0, 0, 0, 0]}, {"minimum_eV": 0.47, "height_A": -0.7, "nearest_neighbours_A": {"Mo": [2.47, 2.47, 2.47], "Te": [2.57, 2.57, 2.57]}}, {"hop": "a copy of another by symmetry", "top_eV": 0.98, "images_height_A": [-0.7, -1.03, -1.61, -2.31, -3.0, -3.48, -3.6, -3.41, -3.0], "images_eV": [0.47, 0.65, 0.98, 0.85, 0.58, 0.37, 0.5, 0.38, 0.0], "images_cell_moment_muB": [0, 0, 0, 0, 0, 0, 0, 0, 0], "its_dips_relaxed": [{"minimum_eV": 0.36, "height_A": -3.46, "nearest_neighbours_A": {"Te": [2.63, 2.63, 2.63]}}]}, {"minimum_eV": 0.0, "height_A": -3.0, "nearest_neighbours_A": {"Te": [2.54, 2.54, 2.54], "Mo": [2.96]}}], "higher_paths_tops_eV": [2.18]}, "structures": {"about": "Cartesian positions in Å, from r²SCAN+rVV10, of the guest and of 24 of the sheet's atoms about its way.", "cell": [[15.928, 3.065, 0.0], [-10.619, 12.261, 0.0], [0.0, 0.0, 18.0]], "empty": ["Mo 0.00 2.04 0.00", "Te 1.77 1.02 1.80", "Te 1.77 1.02 -1.80", "Mo -1.77 5.11 0.00", "Te 0.00 4.09 1.80", "Te 0.00 4.09 -1.80", "Mo 5.31 -1.02 0.00", "Mo 3.54 2.04 0.00", "Te 5.31 1.02 1.80", "Te 5.31 1.02 -1.80", "Te -3.54 -2.04 1.80", "Te -3.54 -2.04 -1.80", "Te -5.31 1.02 1.80", "Mo 0.00 -4.09 0.00", "Mo -1.77 -1.02 0.00", "Te 0.00 -2.04 1.80", "Te 0.00 -2.04 -1.80", "Mo -3.54 2.04 0.00", "Te -1.77 1.02 1.80", "Te -1.77 1.02 -1.80", "Mo 3.54 -4.09 0.00", "Mo 1.77 -1.02 0.00", "Te 3.54 -2.04 1.80", "Te 3.54 -2.04 -1.80"], "landing_from_above": ["Pd 0.00 2.04 3.10", "Mo 0.00 2.04 0.14", "Te 1.92 0.93 1.86", "Te 1.74 1.04 -1.71", "Mo -1.80 5.13 0.01", "Te 0.00 4.26 1.86", "Te 0.00 4.05 -1.70", "Mo 5.31 -1.02 -0.02", "Mo 3.58 2.06 0.01", "Te 5.35 1.02 1.79", "Te 5.31 1.03 -1.81", "Te -3.56 -2.08 1.79", "Te -3.53 -2.04 -1.81", "Te -5.35 1.02 1.79", "Mo 0.00 -4.08 -0.01", "Mo -1.77 -1.06 0.02", "Te 0.00 -2.06 1.81", "Te 0.00 -2.04 -1.80", "Mo -3.58 2.06 0.01", "Te -1.92 0.94 1.86", "Te -1.74 1.04 -1.70", "Mo 3.54 -4.10 -0.02", "Mo 1.78 -1.06 0.01", "Te 3.57 -2.08 1.79", "Te 3.54 -2.04 -1.81"], "top_of_the_path": ["Pd 0.00 0.00 1.79", "Mo -0.01 2.21 0.19", "Te 2.11 1.23 1.99", "Te 1.74 1.01 -1.57", "Mo -1.76 5.12 0.00", "Te 0.00 4.23 1.90", "Te -0.01 4.06 -1.78", "Mo 5.32 -1.04 0.00", "Mo 3.65 2.11 0.00", "Te 5.41 1.03 1.77", "Te 5.31 1.00 -1.83", "Te -3.66 -2.12 1.90", "Te -3.51 -2.04 -1.78", "Te -5.42 1.02 1.76", "Mo 0.00 -4.22 0.00", "Mo -1.91 -1.11 0.19", "Te 0.01 -2.44 1.99", "Te 0.01 -2.01 -1.57", "Mo -3.65 2.10 0.00", "Te -2.12 1.21 1.99", "Te -1.74 1.00 -1.57", "Mo 3.55 -4.07 -0.01", "Mo 1.91 -1.10 0.19", "Te 3.66 -2.11 1.90", "Te 3.52 -2.02 -1.78"]}, "run_times": ["relaxation with r²SCAN+rVV10 in our DFT code (3 atoms): 9 s on 8 vCPUs (AMD EPYC).", "starting structures, relaxed by the learned potential PET-MAD-S 1.6 (63 atoms): 33 s on 4 vCPUs (AMD EPYC).", "r²SCAN+rVV10 relaxations in our DFT code, with searches for lower electronic states, 12 runs (63 to 64 atoms): 117 to 820 s each on 16 vCPUs (AMD EPYC, Intel Xeon).", "a search for resting places and paths, by the learned potential PET-MAD-S 1.6 (64 atoms): 622 s on 8 vCPUs (AMD EPYC).", "r²SCAN+rVV10 climbing elastic band in our DFT code, with a search for lower electronic states at its top, 4 runs (64 atoms): 435 to 2,415 s each on 16 vCPUs (AMD EPYC, Intel Xeon).", "single points in our DFT code, with searches for lower electronic states, by r²SCAN+rVV10, rev-vdW-DF2, RPBE, 4 runs (1 to 64 atoms): 143 to 996 s each on 16 vCPUs (AMD EPYC).", "HSE06+rVV10 single point in our DFT code, started from r²SCAN+rVV10's, with searches for lower electronic states, 4 runs (1 to 64 atoms): 25 to 79 s each on one H200.", "single points in our DFT code, with searches for lower electronic states, by r²SCAN+rVV10 (63 atoms): 208 s on 16 vCPUs (AMD EPYC).", "r²SCAN+rVV10 relaxation of the solid metal in our DFT code (1 atoms): 8 s on 8 vCPUs (AMD EPYC)."]}